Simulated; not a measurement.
{"formula": "LaPS4", "space_group": "I4_1/acd", "property": "phonon spectrum", "method": {"name": "harmonic phonons by finite displacements in r²SCAN+rVV10", "program": "The DFT code for the forces and phonopy 4.13 for the interpolation, with our own scripts for the force constants and sums", "known_error": "In our tests of r²SCAN on insulators without moments, the highest optical frequency at Γ, without any longitudinal shift, was typically 1.3% from the measured one (91 crystals) and the entropy at 298 K 1.2% (62), with nine in ten within about 6 and 4%, but one soft polar mode was 30% too low."}, "notes": ["The force constants are from frozen waves at 4 distinct wavevectors, on a superlattice that is at least 22 Å across.", "The LO–TO splitting is from Born charges and ε∞ found by perturbation theory with r²SCAN.", "The sums over the modes are given whether or not the crystal survives to each temperature, and leave out anharmonicity and thermal expansion.", "An instability between the calculated wavevectors could be missed, as could a weak one to a uniform strain.", "The Debye temperature is that of a Debye spectrum with the same mean frequency, and can lie far from the usual one, which rests on the sound waves.", "The dispersion's lines are in the reciprocal axes of the conventional cell, and run from Γ up to the wave that doubles the primitive cell. A point with * is interpolated, which is least sure for the lowest branches, and can make a real mode imaginary. At ζ = 0 the longitudinal modes have their shift for that direction. Only the lowest and the highest modes are listed, and … stands for the rest.", "Wavevectors q are in the reciprocal axes of the conventional cell.", "The remaining notes are on the crystal's structure and ground state.", "The gap in r²SCAN+rVV10 is typically 20 to 30% too narrow, by our tests."], "caution": "The crystal's structure or ground state is in some doubt; see the notes after the results.", "structure": {"origin_choice": 2, "cell": {"a": 11.003, "c": 19.516}, "sites": [["La", "8a", 0, 0.25, 0.375], ["La", "8b", 0, 0.25, 0.125], ["P", "16e", 0.0363, 0, 0.25], ["S", "32g", 0.0703, 0.0017, 0.8356], ["S", "32g", 0.095, 0.112, 0.0018]], "relaxed_in": "r²SCAN+rVV10", "starting_structure": "a calculated one from the Materials Project"}, "values": {"has_imaginary_modes": false, "highest_frequency_cm-1": 589, "optical_frequencies_at_gamma_cm-1": [47, 47, 51, 51, 60, 60, 60, 63, 63, 65, 65, 65, 77, 81, 82, 87, 87, 87, 87, 94, 100, 100, 100, 100, 106, 106, 106, 108, 110, 113, 113, 118, 121, 123, 123, 123, 123, 134, 135, 135, 138, 138, 139, 139, 140, 142, 146, 148, 149, 149, 155, 159, 160, 164, 164, 167, 167, 171, 174, 176, 177, 181, 181, 181, 181, 182, 182, 185, 188, 196, 196, 201, 202, 206, 206, 214, 214, 252, 252, 252, 252, 252, 253, 253, 255, 257, 258, 258, 260, 260, 269, 274, 274, 276, 276, 278, 280, 280, 284, 287, 291, 295, 295, 295, 303, 303, 310, 315, 316, 418, 418, 421, 421, 421, 423, 423, 424, 553, 553, 553, 556, 556, 556, 558, 558, 559, 560, 562, 564, 565, 565, 566, 566, 567, 569, 574, 577, 577, 580, 582, 589], "frequencies_at_zone_boundary_cm-1": {"q = (0, 0, 1)": [29, 29, 42, 42, 49, 49, 56, 56, 63, 63, 66, 66, 68, 68, 77, 77, 82, 82, 85, 85, 94, 94, 95, 95, 97, 97, 98, 98, 102, 102, 106, 106, 110, 110, 115, 115, 116, 116, 130, 130, 133, 133, 135, 135, 141, 141, 143, 143, 147, 147, 154, 154, 162, 162, 163, 163, 164, 164, 166, 166, 173, 173, 175, 175, 179, 179, 180, 180, 182, 182, 187, 187, 194, 194, 201, 201, 206, 206, 214, 214, 248, 248, 252, 252, 256, 256, 257, 257, 258, 258, 262, 262, 266, 266, 269, 269, 270, 270, 282, 282, 282, 282, 291, 291, 295, 295, 303, 303, 309, 309, 313, 313, 419, 419, 420, 420, 421, 421, 424, 424, 550, 550, 556, 556, 557, 557, 558, 558, 560, 560, 565, 565, 567, 567, 571, 571, 572, 572, 574, 574, 583, 583, 584, 584], "q = (1/2, 0, 1/2)": [33, 33, 40, 40, 57, 57, 58, 58, 62, 62, 64, 64, 66, 66, 71, 71, 74, 74, 84, 84, 94, 94, 95, 95, 98, 98, 102, 102, 104, 104, 111, 111, 112, 112, 115, 115, 123, 123, 130, 130, 132, 132, 133, 133, 141, 141, 142, 142, 146, 146, 152, 152, 155, 155, 158, 158, 166, 166, 170, 170, 171, 171, 175, 175, 177, 177, 182, 182, 182, 182, 184, 184, 200, 200, 201, 201, 208, 208, 212, 212, 251, 251, 253, 253, 255, 255, 257, 257, 258, 258, 260, 260, 262, 262, 272, 272, 274, 274, 278, 278, 284, 284, 288, 288, 298, 298, 303, 303, 310, 310, 314, 314, 418, 418, 421, 421, 422, 422, 423, 423, 552, 552, 555, 555, 557, 557, 558, 558, 562, 562, 563, 563, 567, 567, 568, 568, 571, 571, 577, 577, 581, 581, 585, 585], "q = (1/2, 1/2, 0)": [45, 45, 48, 48, 52, 52, 53, 53, 60, 60, 60, 60, 69, 69, 73, 73, 73, 73, 89, 89, 92, 92, 94, 94, 97, 97, 99, 99, 107, 107, 111, 111, 113, 113, 114, 114, 126, 126, 128, 128, 132, 132, 134, 134, 139, 139, 141, 141, 147, 147, 152, 152, 152, 152, 160, 160, 167, 167, 167, 167, 170, 170, 174, 174, 174, 174, 180, 180, 184, 184, 186, 186, 206, 206, 206, 206, 206, 206, 207, 207, 252, 252, 254, 254, 256, 256, 257, 257, 259, 259, 260, 260, 263, 263, 268, 268, 272, 272, 280, 280, 281, 281, 288, 288, 299, 299, 306, 306, 310, 310, 315, 315, 419, 419, 421, 421, 421, 421, 423, 423, 554, 554, 554, 554, 558, 558, 559, 559, 562, 562, 563, 563, 564, 564, 572, 572, 572, 572, 578, 578, 580, 580, 583, 583]}, "dispersion_cm-1": {"(ζ, 0, 0)": {"ζ = 0": [0, 0, 0, 47, 47, 51, 51, 60, 60, 60, 63, 63, 65, 65, 65, 77, 81, 82, 87, 87, 87, 87, "…", 577, 577, 580, 582, 583, 589], "ζ = 1/2*": [28, 36, 43, 47, 53, 53, 56, 57, 57, 63, 63, 66, 66, 69, 69, "…", 578, 580, 582, 584, 586], "ζ = 1": [29, 29, 42, 42, 49, 49, 56, 56, 63, 63, 66, 66, 68, 68, 77, 77, 81, 81, 85, 85, 95, 95, 95, 95, 97, 97, 98, 98, 102, 102, "…", 571, 571, 572, 572, 574, 574, 583, 583, 584, 584]}, "(ζ, ζ, 0)": {"ζ = 0": [0, 0, 0, 47, 47, 51, 51, 60, 60, 60, 63, 63, 65, 65, 65, 77, 81, 82, 87, 87, 87, 87, "…", 577, 577, 580, 582, 583, 589], "ζ = 1/4*": [21, 26, 43, 50, 50, 53, 53, 56, 57, 59, 62, 65, 66, 66, 67, "…", 578, 581, 582, 582, 587], "ζ = 1/2": [45, 45, 48, 48, 52, 52, 53, 53, 60, 60, 60, 60, 69, 69, 73, 73, 73, 73, 89, 89, 92, 92, 94, 94, 97, 97, 99, 99, 107, 107, 111, 111, "…", 572, 572, 572, 572, 578, 578, 579, 579, 583, 583]}, "(0, 0, ζ)": {"ζ = 0": [0, 0, 0, 47, 47, 51, 51, 60, 60, 60, 63, 63, 65, 65, 65, 77, 81, 82, 87, 87, 87, 87, 94, 100, "…", 577, 577, 580, 582, 584, 589], "ζ = 1/2*": [20, 20, 42, 43, 43, 55, 55, 58, 58, 60, 62, 62, 66, 66, 66, 78, 81, 86, 86, 87, 92, 92, 96, 96, "…", 576, 576, 582, 583, 584, 587], "ζ = 1": [29, 29, 42, 42, 49, 49, 56, 56, 63, 63, 66, 66, 68, 68, 77, 77, 81, 81, 85, 85, 95, 95, 95, 95, 97, 97, 98, 98, 102, 102, "…", 571, 571, 572, 572, 574, 574, 583, 583, 584, 584]}}, "density_of_states": {"bin_width_cm-1": 40, "percent_of_modes": [1, 11, 13, 13, 12, 5, 14, 9, 0, 0, 6, 0, 0, 6, 11]}, "mean_frequency_cm-1": 250, "mean_frequency_by_element_cm-1": {"La": 106, "P": 415, "S": 244}, "debye_temperature_of_the_mean_frequency_K": 479, "widest_gap_cm-1": 126, "branch_groups": [{"branches": 80, "range_cm-1": [0, 215], "kinetic_energy_percent": {"S": 63, "La": 29}}, {"branches": 32, "range_cm-1": [248, 316], "kinetic_energy_percent": {"S": 90}}, {"branches": 8, "range_cm-1": [418, 424], "kinetic_energy_percent": {"S": 100}}, {"branches": 24, "range_cm-1": [550, 589], "kinetic_energy_percent": {"P": 62, "S": 38}}], "zero_point_energy_meV_per_atom": 46.4, "vibrational_free_energy_meV_per_atom": {"50 K": 46, "100 K": 43, "200 K": 27, "298 K": 2, "600 K": -114, "1000 K": -325}, "vibrational_entropy_J_per_K_mol_atoms": {"50 K": 3.2, "100 K": 9.4, "200 K": 20.2, "298 K": 28.3, "600 K": 44.3, "1000 K": 56.7}, "isochoric_heat_capacity_J_per_K_mol_atoms": {"50 K": 5.8, "100 K": 12.3, "200 K": 18.7, "298 K": 21.5, "600 K": 23.9, "1000 K": 24.6}, "isochoric_specific_heat_at_298_K_J_per_g_K": 0.432, "mean_on_site_force_constant_N_per_m": {"La": 116, "P": 387, "S": 150}, "rms_displacement_along_one_axis_at_298_K_Å": {"La": 0.103, "P": 0.1, "S": 0.116}, "rms_displacement_along_one_axis_at_0_K_Å": {"La": 0.039, "P": 0.048, "S": 0.056}, "rms_displacement_by_axis_at_298_K_Å": {"La": {"c": 0.093, "perpendicular to c": 0.107}, "P": {"c": 0.093, "perpendicular to c": 0.103}, "S": {"c": 0.114, "perpendicular to c": 0.118}}}, "ground_state": {"method": "r²SCAN+rVV10", "program": "dft", "energy_above_hull_meV_per_atom": 0, "magnetic_order": "none"}, "notes_on_the_results": {"notes": ["The optical frequencies at Γ are without the shift of the longitudinal modes, which takes none above the highest.", "The zone's boundary is listed only where a wave doubles the cell. The softest mode there has 57% of its kinetic energy on La and 37% on S, and moves the atoms mostly perpendicular to c. La moves furthest.", "The remaining notes are on the crystal's structure and ground state.", "Learned potentials relaxed some other structures of this formula and put them higher, and DFT didn't calculate them, so one may still be lower."]}, "run_times": {"this_property": ["r²SCAN+rVV10 single point, 87 runs: from 24 s (48 atoms, 32 k-points) to 2.1 min (96 atoms, 16 k-points) on 16 vCPUs, summing to 2.1 h.", "r²SCAN DFPT permittivity and Born charges with their ground state (48 atoms, 16 k-points, further k-points of its own for the field's response): 52 s on 16 vCPUs (AMD EPYC).", "phonopy, phonon spectrum and thermal properties from given force constants (48 atoms): 8 s on 4 vCPUs (AMD EPYC).", "phonopy, phonon density of states from given force constants (48 atoms): 4 s on 4 vCPUs (AMD EPYC).", "phonopy, phonon dispersion from given force constants (48 atoms): 3 s on 4 vCPUs (AMD EPYC).", "Together these used 33 vCPU-hours."]}}